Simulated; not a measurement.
{"formula": "CaCd3Cl8", "space_group": "R-3m", "property": "spin–orbit splittings at the band edges", "method": {"name": "r²SCAN with spin–orbit coupling", "program": "dft", "known_error": "In our tests on 11 semiconductors with no atom heavier than tellurium, r²SCAN's split-off energies were typically 5% under the measured ones (in Carrier and Wei, arXiv:cond-mat/0403409), while its gaps are usually too narrow, and its spin splittings have had only one test against measurement (Sakano et al., arXiv:1205.3005)."}, "notes": ["The bands, and so the gap, were made self-consistent with spin–orbit coupling, with no atom moved.", "The crystal has an inversion, which with time reversal keeps every level twofold, so no band's spins are split.", "The remaining notes are on the crystal's structure and ground state.", "The gap of a halide in r²SCAN+rVV10 is typically 25 to 35% too narrow, by our tests."], "values": {"r²SCAN_gap_without_the_coupling_eV": 4.24, "r²SCAN_gap_with_the_coupling_eV": 4.22, "valence_top_at": "Γ", "conduction_bottom_at": "Γ", "valence_spin_splitting_meV": 0, "valence_spin_splitting_coefficient_α_eV_Å": 0, "conduction_spin_splitting_meV": 0, "conduction_spin_splitting_coefficient_α_eV_Å": 0}, "structure": {"cell": {"a": 7.777, "c": 17.417}, "sites": [["Ca", "3a", 0, 0, 0], ["Cd", "9e", 0.5, 0, 0], ["Cl", "6c", 0, 0, 0.2514], ["Cl", "18h", 0.1617, 0.8383, 0.5842]], "relaxed_in": "r²SCAN+rVV10", "starting_structure": "a calculated one from the Alexandria database"}, "ground_state": {"method": "r²SCAN+rVV10", "program": "dft", "energy_above_hull_meV_per_atom": 16, "magnetic_order": "none"}, "notes_on_the_results": {"notes": ["Without the coupling, neither edge is a threefold level that lies clear of the other bands, so no split-off energy is given."]}, "run_times": {"this_property": ["r²SCAN single point, 2 runs (12 atoms): 6 s (3×3×3 k-mesh) and 12 s (5×5×5 k-mesh) on 4 vCPUs.", "r²SCAN single point with band energies, 2 runs (12 atoms, 3×3×3 k-mesh): 10 s (bands at 10 k-points) and 18 s (bands at 49 k-points) on 4 vCPUs (Intel Xeon).", "r²SCAN+SOC single point with band energies (12 atoms, 3×3×3 k-mesh, with a search for the band edges over many further k-points): 7 s on 16 vCPUs (Intel Xeon).", "Together these used 4.9 vCPU-minutes."]}}